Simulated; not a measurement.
{"fragment": "AlClI", "formula": "AlClI", "face": "CoAl(110)", "about": "Part of a network of reactions for the thermal atomic layer deposition of CoAl on itself. The slab was cut from the crystal at rev-vdW-DF2's lattice (a = 2.839 Å), and is 6.2 Å thick, with its lowest 50% of atoms held and Al and Co outermost. It's the face that NiAl and RhAl have lowest in rev-vdW-DF2, and its surface energy is 5% above that of CoAl's own lowest, (210), at the middle of the film's range of chemical potentials. In rev-vdW-DF2's tests of this slab with Cl, CO and an adatom, a finer k-mesh than the energies' moved an energy of adsorption by up to 0.02 eV (0.8%), a wider cell (where the site was the same) by 0.006 eV (0.3%), and more held layers by 0.04 eV (1.9%), where the percentages are of those energies' mean size. The clean slab has no moment in rev-vdW-DF2, but r²SCAN+rVV10 has a magnetic state that is 41 meV an atom lower, which isn't used.", "method": "Plane-wave PAW DFT. rev-vdW-DF2 made the structures and vibrations, from starts that learned potentials proposed, and r²SCAN+rVV10, optB88-vdW and RPBE are single points on those structures. optB88-vdW is close kin to rev-vdW-DF2, so their agreement shows little, and RPBE has no dispersion, so it binds large fragments too weakly. A star marks what is adsorbed. Each fragment is alone in its cell on a clean face, where a film that grows is crowded and rough. Energies are electronic, with no zero-point energy unless they say so. The slab is Al32Co32, with its lowest 32 atoms held, in a cell of 0.91 nm² by 22.5 Å, with a dipole correction. Its k-mesh is 2×2 shifted for structures and 3×3 shifted for energies, which are extrapolated from a Gaussian smearing of 0.2 eV. Each energy had a search for lower electronic states. rev-vdW-DF2's also tested for a magnet, and the other methods have spin only where it found one. Free molecules and solids were relaxed in rev-vdW-DF2 too, in cells and meshes of their own, and each method has one cutoff for them and the slab. Atoms count as bonded within 1.22 times the sum of their covalent radii plus 0.1 Å, and hollows of different stacking aren't told apart. Wavenumbers are with the slab held still, so by the reduced mass the stretch of a bond to one of its atoms is too low, by up to about half where that atom is much the lighter.", "search": "The learned potential PET-MAD relaxed 112 starts, which were made by docking it at random sites. It then tried 64 changes to the lowest. Another learned potential relaxed 144 more starts. DFT relaxed 6 of the proposed structures.", "known_errors": ["Against 9 binding energies of H, O and small molecules on Ru, Rh and Ir, derived from measurements, the mean absolute error was 0.33 eV (29% of the mean size) in rev-vdW-DF2, 0.49 (43%) in r²SCAN+rVV10, 0.33 (29%) in optB88-vdW and 0.29 (25%) in RPBE. In rev-vdW-DF2, all of them were too strong. RPBE's error is mostly that of NH₃ and two alkanes, which it binds too weakly or not at all. In rev-vdW-DF2, 7 differences between them of over 0.2 eV (0.61 on average) were 25% off, and 100% had the right sign. So rev-vdW-DF2 missed our pass mark (0.2 eV and 25%, with differences under 50% off and 85% right in sign). Trends between faces are barely tested. No measured case had a halogen, a precursor or a large ligand, or was on Mo or a compound.", "In all 26 whole reactions that were checked against tabulated enthalpies (of metal halides, carbonyls and RuO₄), all four methods put the way from the gaseous precursor to the film too far uphill, by a mean 1.6 to 1.9 eV a molecule (47% to 57% of the mean size). Their spread doesn't show this error, and how it's shared among the steps is unknown.", "A random 75 early fragments were searched again, about three times as hard and from another seed. In rev-vdW-DF2 that found a state over 0.1 eV lower (3% of a mean formation energy) in 6 of them, by at most 0.8 eV. The larger ones among them had had about 50 to 65 starts on PET-MAD, where later ones have 112."], "first_starts_that_became_something_else_on_PET-MAD": {"AlCl* + I*": 69, "AlI* + Cl*": 19, "Al* + Cl* + I*": 3}, "formation_energy_eV": {"reaction": "Al(solid) + HCl(g) + HI(g) → AlClI* + H2(g)", "rev-vdW-DF2": -4.62, "r²SCAN+rVV10": -4.99, "optB88-vdW": -4.7, "RPBE": -3.76, "range": "1.23 eV, 27% of their mean size (0.37 eV without RPBE)", "signs": "agree"}, "in_rev-vdW-DF2": {"bonded": "Al to 2 Al and 2 Co; I to 2 Al and 2 Co", "bonds_to_the_slab_Å": {"Al1–Co(s)": [2.23, 2.51], "Al1–Al(s)": [2.81, 2.81], "I3–Co(s)": [2.57, 2.66], "I3–Al(s)": [3.04, 3.04]}, "own_bonds_Å": {"Al1–Cl2": 2.11}, "bader_charge_e": 0.41, "bader_charges_e": {"Al1": 1.55, "Cl2": -0.81, "I3": -0.33}, "work_function_eV": {"clean": 5.0, "with_it": 5.09}, "d_band_centre_of_the_bonded_atoms_when_clean_eV": -0.72, "largest_move_of_a_slab_atom_Å": 0.21, "wavenumbers_cm-1": "34 40 64 81 122 146 174 209 560", "poses_and_their_eV_above_it_on_the_structures_mesh": [["Al to 2 Al and 2 Co; I to 2 Al and 2 Co", 0.0], ["Al to 2 Al and 1 Co; I to 1 Co", 0.52], ["Al to 2 Al and 1 Co; Cl to 1 Co", 0.83]], "structure_Å": "Al1 0.00 0.00 1.78; Cl2 0.01 -0.02 3.89; I3 1.94 2.76 2.13; Al(s) -1.49 1.50 -0.07; Al(s) 1.90 -0.90 -0.07; Co(s) 1.02 1.45 0.01; Co(s) -0.62 -0.86 -0.18; Al(s) 0.13 3.83 -0.06; Al(s) 3.55 1.41 -0.06; Co(s) 2.64 3.74 -0.13"}, "doubts": ["Some of these results are doubtful; see the notes after them."], "notes_on_the_results": {"doubts": ["It is 0.52 eV higher in rev-vdW-DF2 in the lowest pose found with no bond past the usual limit.", "In DFT 1 of its 6 starts didn't stay whole, and the lowest of those became AlCl* + I*, so this minimum may be a high and short-lived one, whose energy is no guide to how strongly the face binds it."]}, "run_times": ["a search for a fragment's poses with the learned potential PET-MAD (67 atoms): 315 s on 16 vCPUs (AMD EPYC).", "relaxations with a learned potential, and not DFT (67 atoms): 16 s on one shared H100.", "rev-vdW-DF2 relaxation of a slab, 7 runs (64 to 67 atoms): 17 to 60 s each on 16 vCPUs (AMD EPYC, Intel Xeon).", "rev-vdW-DF2 single point on a slab, with a search for lower electronic states, 3 runs (64 to 67 atoms): 11 to 313 s each on 16 vCPUs (AMD EPYC).", "r²SCAN+rVV10 single point on a slab, with a search for lower electronic states, 2 runs (64 to 67 atoms): 62 to 93 s each on 16 vCPUs (AMD EPYC).", "optB88-vdW single point on a slab, with a search for lower electronic states, 2 runs (64 to 67 atoms): 23 to 40 s each on 16 vCPUs (AMD EPYC).", "RPBE single point on a slab, with a search for lower electronic states, 2 runs (64 to 67 atoms): 15 to 22 s each on 16 vCPUs (AMD EPYC).", "rev-vdW-DF2 force constants of an adsorbate by finite differences in the DFT code (67 atoms): 369 s on 16 vCPUs (Intel Xeon)."]}